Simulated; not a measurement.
{"formula": "Ni4(PO4)3", "space_group": "I-42d", "property": "electric field gradients and quadrupole couplings", "method": {"name": "r²SCAN+U (U = 2.4 eV on Ni)", "program": "our DFT code", "known_error": "In our tests on 74 crystals, none a known magnet or with a U, 83 quadrupole couplings lay typically 10% from the measured ones, but small ones can be far off, and in four salts with nearly degenerate d orbitals Fe's Mössbauer splittings were mostly 1.6 to 3 times too large."}, "notes": ["The gradients are for atoms at rest. Vzz is the tensor's principal value of largest size. A coupling is the size of eQVzz/h, for the isotope's tabulated quadrupole moment Q (Stone, IAEA, INDC(NDS)-0833, 2021). A site's number counts its element's sites in the structure's order.", "The gradients are those of the magnetic state, whose order, uneven filling of the orbitals or slight distortion can give a site a gradient or an asymmetry that the structure's symmetry forbids. Where it makes a site's atoms differ, the largest is given. An NQR line leaves out the hyperfine field of that order, which would split it.", "The remaining notes are on the crystal's structure and ground state.", "r²SCAN+U can choose the wrong magnetic order, or give one to a crystal that really has none."], "caution": "Some of these results are doubtful; see the notes after them.", "values": {"sites": {"Ni1": {"Vzz_1e21_V_per_m2": 0.84, "asymmetry": 0.69, "isotope": "61Ni", "quadrupole_coupling_size_MHz": 3.3, "highest_NQR_line_MHz": 1.77}, "Ni2": {"Vzz_1e21_V_per_m2": 0.88, "asymmetry": 0.15, "isotope": "61Ni", "quadrupole_coupling_size_MHz": 3.44, "highest_NQR_line_MHz": 1.72}, "P1": {"Vzz_1e21_V_per_m2": 2.26, "asymmetry": 0.0}, "P2": {"Vzz_1e21_V_per_m2": -1.95, "asymmetry": 0.68}, "O1": {"Vzz_1e21_V_per_m2": -10.7, "asymmetry": 0.42, "Vzz_axis": "at 87° to its shortest bond (to P)", "isotope": "17O", "quadrupole_coupling_size_MHz": 6.62, "highest_NQR_line_MHz": 1.93}, "O2": {"Vzz_1e21_V_per_m2": 9.99, "asymmetry": 0.84, "Vzz_axis": "towards a neighbouring P", "isotope": "17O", "quadrupole_coupling_size_MHz": 6.19, "highest_NQR_line_MHz": 1.68}, "O3": {"Vzz_1e21_V_per_m2": 10.5, "asymmetry": 0.61, "Vzz_axis": "towards a neighbouring P", "isotope": "17O", "quadrupole_coupling_size_MHz": 6.51, "highest_NQR_line_MHz": 1.84}}}, "structure": {"cell": {"a": 6.55, "c": 18.089}, "sites": [["Ni", "8c", 0, 0, 0.2265], ["Ni", "8d", 0.255, 0.25, 0.125], ["P", "4a", 0, 0, 0], ["P", "8d", 0.6507, 0.25, 0.125], ["O", "16e", 0.0027, 0.2046, 0.6891], ["O", "16e", 0.06, 0.1949, 0.043], ["O", "16e", 0.0608, 0.2242, 0.8543]], "relaxed_in": "r²SCAN+U (U = 2.4 eV on Ni)", "starting_structure": "a calculated one from the Materials Project"}, "ground_state": {"method": "r²SCAN+U", "program": "our DFT code", "energy_above_hull_meV_per_atom": 42, "magnetic_order": "ferromagnetic", "kind_of_order_is_decided_in_this_method": false}, "notes_on_the_results": {"notes": ["By Löwdin's projections, O1's p orbital along the axis of Vzz holds 1.86 electrons, and the two across it 1.63 each on average; O2's p orbital along the axis of Vzz holds 1.57 electrons, and the two across it 1.79 each on average; O3's p orbital along the axis of Vzz holds 1.57 electrons, and the two across it 1.80 each on average. These counts move charge from anions to cations, so they compare only between sites with like neighbours, and to about 0.03 electron. In our tests such counts followed large changes of a gradient, but not always those of about 10%.", "The gradient at Ni1 and Ni2 is less sure than the known error says. In our repeats of gradients over 0.3 × 10²¹ V/m² that passed our other checks, our DFT code's and VASP's sizes differed by over a quarter at 17 of 48 sites of Ni and 12 of 44 of Ir, against 4% of all others.", "At Ni1, Ni2, P1 and P2, a coarser mesh of k-points may change the gradient by up to a quarter, or by 0.04 × 10²¹ V/m² where it is small.", "Where the asymmetry is near 1, Vzz's sign and axis say little.", "The remaining notes are on the crystal's structure and ground state.", "The magnetic order is undecided, since the lowest states are too close to rank with confidence.", "The electrons with a U may settle in several states, and this is the lowest that a search found in this cell.", "The ground state's Fermi level lies about 0.2 eV below a gap of about 3.4 eV, with 2 holes between them for every 38 atoms.", "The crystal comes out as a metal with its U, which suits insulators: a U favours moments, and an order of charges or orbitals that would open a gap can be missed."]}, "run_times": {"this_property": ["Our DFT code, r²SCAN+U single point with electric field gradients, 2 runs (38 atoms, spin-polarised): 89 s (147 k-points) and 2.3 min (256 k-points) on 16 vCPUs (AMD EPYC).", "Our DFT code, r²SCAN+U single point (38 atoms, 256 k-points, spin-polarised): 2.4 min on 16 vCPUs (AMD EPYC).", "Together these used 99 vCPU-minutes."]}}